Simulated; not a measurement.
{"property": "how strain changes a hop's barrier", "host": "fcc Al", "formula": "Al", "defect": "Mg on a site of Al paired with a vacancy of Al", "symbol": "Mg_Al–v_Al", "method": "Plane-wave PAW DFT, in a supercell of 108 sites with 6×6×6 k-points, Methfessel–Paxton smearing of 0.2 eV and the defect's own symmetry, at 0 K and without vibrations, dispersion or spin–orbit coupling. The starts are the lowest form and the highest saddle of the lowest path for long-range travel that a search with elastic bands had found in r²SCAN, without strain and with an older build. That path keeps the vacancy within 4.0 Å of the guest. PBEsol relaxed the atoms to 0.005 eV/Å without strain, and to 0.01 at each strain of the series. The saddle, to twice those forces, came from a minimum-mode search on 2×2×2 k-points that tested its curvature and order once but not its ends, and was mostly followed by relaxations across that mode and our own Newton steps along it. r²SCAN and RPBE each moved the atoms again, without strain. Each method has its own lattice and elastic constants, and its cutoff's middle is 390 eV in PBEsol, 450 eV in r²SCAN and 390 eV in RPBE. Each relaxed cell was searched for lower electronic states of that symmetry. A strained one starts from the unstrained structure and magnetic order, so another form may come lower under strain. Dipoles come from the stress less the perfect supercell's, averaged over the defect's own symmetry.", "known_error": "This kind missed its check against measurements. The main methods missed five measured migration volumes, all small and four of them in metals, by 93% of their mean size on average, and one in its sign. PBEsol came within 15% on average of ten activation volumes of diffusion in Cu, Ag, Au and Al, but those are mostly the vacancy's formation. Five interstitials' anisotropies at rest in bcc metals came within 4% on average, though four were measured only as one range. No compound or saddle's anisotropy was checked. The k-mesh suits the barrier and the migration volume, in which its error mostly cancels, but is coarse for each state's own relaxation volume and dipole. ", "definitions": "Strain and stress are positive in tension. The conventional cell's a lies along x and its b in the plane of x and y, and tensors are listed as xx, yy, zz, yz, xz and xy. The elastic dipole is minus the formation energy's slope in the strain, with the atoms' chemical potentials fixed. The relaxation volume is that energy's slope in the pressure, where 1 Å³ is 6.24 meV/GPa. It's the crystal's change of volume at a fixed number of sites. An atom's listed neighbours are only its nearest, and may leave out bonds that are over about a tenth longer. So these volumes and the series leave out the new site that a vacancy's atom may take elsewhere, which its formation volume and enthalpy would include. The barrier is the saddle's energy over the lowest form's, which needn't lie beside it, and leaves out the defect's formation. The migration dipole is the saddle's less the mean over the lowest form's orientations, and a positive migration volume means that pressure raises the barrier. Under biaxial strain the crystal is a film on the named plane with a free face, and under uniaxial stress a bar along the named direction with free sides, both by linear elasticity. Slopes are for the printed orientation under each equivalent plane or direction. The series takes at each sign the one that lowers the energy most, as if the defect could turn, and does so for the form and the saddle separately, so it gives the easiest copy of this hop, which needn't be enough for long-range travel. The barrier's slopes hold only while a strain splits the lowest form's orientations by less than kT.", "notes": ["Another saddle on the path lay within 0.15 eV of this one, and could become the highest under strain."], "host_crystal": {"space_group": "Fm-3m", "a_b_c_Å": {"PBEsol": [4.015, 4.015, 4.015], "r²SCAN": [3.994, 3.994, 3.994], "RPBE": [4.065, 4.065, 4.065]}, "volume_per_atom_Å3": {"PBEsol": 16.18, "r²SCAN": 15.93, "RPBE": 16.8}, "bulk_modulus_GPa": {"PBEsol": 82, "r²SCAN": 92, "RPBE": 76}, "elastic_constants_in_PBEsol_GPa": {"C11": 118, "C12": 64, "C44": 36}}, "lowest_form": {"structure_in_PBEsol": {"point_group_within_0.04_Å": "4mm", "in_words": "One Mg has 12 Al at 2.87 Å, and lies on a site of Al, which in the perfect crystal has 12 neighbours at a mean 2.84 Å. A site of Al, which in the perfect crystal has 12 neighbours at a mean 2.84 Å, is empty, with 12 Al at 2.78 to 2.81 Å from its middle.", "nearest_atoms_Å": ["Mg 2.00 0.00 0.00", "Al -0.06 1.99 0.00", "Al -0.06 0.00 1.99", "Al -3.98 1.97 0.00", "Al -3.98 0.00 1.97", "Al -0.06 -1.99 0.00", "Al -0.06 0.00 -1.99", "Al -3.98 -1.97 0.00", "Al -3.98 0.00 -1.97", "Al -2.02 1.99 1.99", "Al -2.02 -1.99 1.99", "Al -2.02 1.99 -1.99", "Al -2.02 -1.99 -1.99", "Al 4.04 2.03 0.00", "Al 4.04 0.00 2.03", "Al 2.01 2.03 2.03", "Al 4.04 -2.03 0.00", "Al 4.04 0.00 -2.03", "Al 2.01 -2.03 2.03", "Al 2.01 2.03 -2.03"]}, "Bader_charges_and_volumes_in_PBEsol": "Mg +1.46 e and 6.3 Å³", "elastic_dipole_eV": {"PBEsol": [0.2, 0.1, 0.1, 0.0, 0.0, 0.0], "r²SCAN": [0.6, 0.8, 0.8, 0.0, 0.0, 0.0], "RPBE": [0.5, 0.4, 0.4, 0.0, 0.0, 0.0]}, "relaxation_volume_Å3": {"PBEsol": 0.3, "r²SCAN": 1.2, "RPBE": 0.9}}, "saddle": {"structure_in_PBEsol": {"point_group_within_0.04_Å": "m", "in_words": "One Mg has 12 Al at 2.84 to 3.05 Å, and lies on a site of Al, which in the perfect crystal has 12 neighbours at a mean 2.84 Å. One Al lies between the sites, with 4 Al at 2.60 to 2.62 Å. A site of Al, which in the perfect crystal has 12 neighbours at a mean 2.84 Å, is empty, with 1 Mg at 2.70 Å and 10 Al at 2.74 to 2.98 Å from its middle. A site of Al, which in the perfect crystal has 12 neighbours at a mean 2.84 Å, is empty, with 7 Al at 2.74 to 2.81 Å and 4 Al at 2.96 to 2.97 Å from its middle.", "nearest_atoms_Å": ["Mg -0.70 -2.18 0.00", "Al 0.26 0.72 0.00", "Al 1.26 1.77 2.16", "Al 1.26 1.77 -2.16", "Al -0.81 -0.28 2.17", "Al -0.81 -0.28 -2.17", "Al -2.73 -0.19 0.00", "Al 1.17 3.65 0.00", "Al 3.14 1.68 0.00", "Al 3.16 -2.24 0.00", "Al -2.75 3.69 0.00", "Al -0.79 3.69 1.99", "Al 3.19 -0.27 1.99", "Al -0.79 3.69 -1.99", "Al 3.19 -0.27 -1.99", "Al -2.76 1.74 2.00", "Al -2.76 1.74 -2.00", "Al 1.25 -2.27 2.06", "Al 1.25 -2.27 -2.06", "Al 1.24 -4.30 0.00"]}, "Bader_charges_and_volumes_in_PBEsol": "Mg +1.45 e and 6.6 Å³; Al -0.20 e and 20.8 Å³"}, "hop": {"largest_moves_between_its_ends": "Al by (2.0, -1.9, 0.0) Å", "barrier_eV": {"PBEsol": 0.57, "r²SCAN": 0.71, "RPBE": 0.54}, "migration_dipole_eV": {"PBEsol": [-0.2, 0.2, 4.9, 0.0, 0.0, -0.1], "r²SCAN": [0.0, 0.3, 6.1, 0.0, 0.0, -0.6], "RPBE": [-0.1, 0.3, 4.6, 0.0, 0.0, -0.1]}, "migration_volume_Å3": {"PBEsol": 3.2, "r²SCAN": 3.7, "RPBE": 3.4}, "slopes_of_the_barrier": {"meV_per_%_of_biaxial_strain": {"(1 1 1), (1 1 -1)": {"PBEsol": -19, "r²SCAN": -32, "RPBE": -19}, "(1 -1 -1), (1 -1 1)": {"PBEsol": -17, "r²SCAN": -18, "RPBE": -16}}, "meV_per_%_of_strain_under_uniaxial_stress": {"[1 0 0]": {"PBEsol": 20, "r²SCAN": 21, "RPBE": 18}, "[0 1 0]": {"PBEsol": 15, "r²SCAN": 17, "RPBE": 13}, "[0 0 1]": {"PBEsol": -49, "r²SCAN": -60, "RPBE": -46}}}, "classical_rates_with_an_assumed_prefactor_of_1e13_per_s": {"at_400_°C": {"log10_of_hops_per_s": {"PBEsol": 8.8, "r²SCAN": 7.7, "RPBE": 8.9}, "factor_at_1_GPa_of_pressure": {"PBEsol": 0.71, "r²SCAN": 0.67, "RPBE": 0.7}, "range_of_the_methods_in_decades": 1.3}}}, "agreement_of_the_methods": "Each of the defect's volumes and slopes has 3 methods. Of the 8 that aren't close to zero, they agree on every sign, and their range is a median 24% of the largest size.", "series_in_PBEsol": {"hydrostatic_pressure": {"volume_change_%": [-1.5, 0.0, 1.5], "pressure_GPa": [1.28, 0.0, -1.19], "lowest_form": {"mean_distance_from_Mg_to_its_12_nearest_Al_Å": [2.856, 2.872, 2.887], "mean_distance_from_an_empty_site_of_Al_to_its_neighbours_Å": [2.778, 2.793, 2.808]}, "saddle": {"mean_distance_from_Mg_to_its_12_nearest_Al_Å": [2.89, 2.906, 2.922], "mean_distance_from_an_empty_site_of_Al_to_its_neighbours_less_any_that_has_left_its_site_Å": [2.837, 2.853, 2.868]}, "barrier_eV": [0.591, 0.566, 0.542]}, "biaxial_strain_on_(1 1 1)_unless_another_is_named": {"strain_%": [-2.0, -1.0, 0.0, 1.0, 2.0], "stress_GPa": [-3.16, -1.48, 0.0, 1.28, 2.36], "volume_change_per_unit_strain": 1.12, "lowest_form": {"mean_distance_from_Mg_to_its_12_nearest_Al_Å": [2.847, 2.86, 2.872, 2.883, 2.894], "mean_distance_from_an_empty_site_of_Al_to_its_neighbours_Å": [2.769, 2.781, 2.793, 2.804, 2.815]}, "saddle": {"plane": ["(1 -1 -1)", "(1 -1 -1)", null, "(1 1 1)", "(1 1 1)"], "mean_distance_from_Mg_to_its_12_nearest_Al_Å": [2.883, 2.894, 2.906, 2.918, 2.931], "mean_distance_from_an_empty_site_of_Al_to_its_neighbours_less_any_that_has_left_its_site_Å": [2.827, 2.84, 2.853, 2.862, 2.872]}, "barrier_eV": [0.589, 0.58, 0.566, 0.547, 0.527]}, "uniaxial_stress_along_[1 0 0]_unless_another_is_named": {"strain_%": [-1.0, 0.0, 1.0], "stress_GPa": [-0.74, 0.0, 0.73], "volume_change_per_unit_strain": 0.3, "lowest_form": {"direction": ["[0 1 0]", null, "[1 0 0]"], "mean_distance_from_Mg_to_its_12_nearest_Al_Å": [2.868, 2.872, 2.875], "mean_distance_from_an_empty_site_of_Al_to_its_neighbours_Å": [2.79, 2.793, 2.795]}, "saddle": {"direction": ["[1 0 0]", null, "[0 0 1]"], "mean_distance_from_Mg_to_its_12_nearest_Al_Å": [2.904, 2.906, 2.909], "mean_distance_from_an_empty_site_of_Al_to_its_neighbours_less_any_that_has_left_its_site_Å": [2.848, 2.853, 2.855]}, "barrier_eV": [0.546, 0.566, 0.517]}}, "run_times": ["PBEsol relaxation and search for lower states of the perfect supercell, in the DFT code (108 atoms): 37 s on 16 vCPUs (AMD EPYC).", "PBEsol relaxation and search for lower states, in the DFT code (107 atoms): 366 s on 16 vCPUs (AMD EPYC).", "PBEsol relaxations and searches for lower states under strain of the perfect supercell, in the DFT code, 6 runs (108 atoms): 57 to 175 s each on 16 vCPUs (AMD EPYC).", "PBEsol relaxations and searches for lower states under strain, in the DFT code, 2 runs (107 atoms): 274 to 1,015 s each on 16 vCPUs (AMD EPYC, Intel Xeon).", "PBEsol relaxations and searches for lower states under strain, in the DFT code, in which at least one calculation stopped for want of memory (107 atoms): 150 s on 16 vCPUs (AMD EPYC).", "PBEsol relaxations and searches for lower states under strain, in the DFT code (107 atoms): 1,445 s on 32 vCPUs (Intel Xeon).", "PBEsol saddle search, in the DFT code (107 atoms): 362 s on 16 vCPUs (AMD EPYC).", "PBEsol saddle search and search for lower states, in the DFT code, in which at least one calculation stopped for want of memory (107 atoms): 395 s on 16 vCPUs (Intel Xeon).", "PBEsol saddle search and search for lower states, in the DFT code (107 atoms): 431 s on 32 vCPUs (AMD EPYC 9755).", "PBEsol saddle searches and searches for lower states under strain, in the DFT code, in which at least one calculation stopped for want of memory, 3 runs (107 atoms): 133 to 732 s each on 16 vCPUs (AMD EPYC, Intel Xeon).", "PBEsol saddle searches and searches for lower states under strain, in the DFT code, 3 runs (107 atoms): 922 to 2,001 s each on 32 vCPUs (Intel Xeon).", "PBEsol saddle searches and searches for lower states under strain, in the DFT code, in which at least one calculation stopped for want of memory (107 atoms): 289 s on 32 vCPUs (Intel Xeon).", "r²SCAN relaxation and search for lower states of the perfect supercell, in the DFT code (108 atoms): 38 s on 16 vCPUs (AMD EPYC).", "r²SCAN relaxation and search for lower states, in the DFT code (107 atoms): 188 s on 16 vCPUs (AMD EPYC).", "r²SCAN saddle search and search for lower states, in the DFT code, in which at least one calculation stopped for want of memory (107 atoms): 363 s on 16 vCPUs (AMD EPYC).", "r²SCAN saddle search and search for lower states, in the DFT code (107 atoms): 912 s on 32 vCPUs (Intel Xeon).", "RPBE relaxation and search for lower states of the perfect supercell, in the DFT code (108 atoms): 37 s on 16 vCPUs (AMD EPYC).", "RPBE relaxation and search for lower states, in the DFT code (107 atoms): 143 s on 16 vCPUs (AMD EPYC).", "RPBE saddle search and search for lower states, in the DFT code, in which at least one calculation stopped for want of memory (107 atoms): 167 s on 16 vCPUs (AMD EPYC).", "RPBE saddle search and search for lower states, in the DFT code (107 atoms): 439 s on 32 vCPUs (Intel Xeon)."]}